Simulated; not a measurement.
{"formula": "Tl2Ba2CaCu2O8", "space_group": "I4/mmm", "property": "magnetic moments under pressure", "method": {"name": "r²SCAN, from cells of slightly less and more volume with the shape and atoms relaxed, at 0 K", "program": "dft", "known_error": "In our tests of r²SCAN on three strongly magnetic metals, the net moment's fall with pressure was within 12% of the measured one in two of them, but three times too small in YFe₂, and in 29 crystals whose d ln m/d ln V was 1 or more, another meta-GGA found no magnetic order in half, and typically differed by a factor of two in the rest."}, "notes": ["The values leave out spin–orbit coupling.", "The remaining notes are on the crystal's structure and ground state.", "r²SCAN binds monovalent Cu in oxides too weakly against divalent Cu and the metal, by about 0.1 eV for each Cu atom in our test against measurement. So it makes Cu₂O unstable against CuO and Cu, though the real one is stable.", "Without a U, r²SCAN can turn an insulating oxide or halide with moments into a metal.", "r²SCAN can give a metal moments that are too large, or that the real one lacks, and can choose the wrong order."], "caution": "The crystal's structure or ground state is in some doubt; see the notes after the results.", "structure": {"cell": {"a": 3.905, "c": 30.148}, "sites": [["Tl", "4e", 0, 0, 0.2872], ["Ba", "4e", 0, 0, 0.1151], ["Ca", "2a", 0, 0, 0], ["Cu", "4e", 0, 0, 0.4496], ["O", "4d", 0, 0.5, 0.25], ["O", "4e", 0, 0, 0.3564], ["O", "8g", 0, 0.5, 0.0513]], "relaxed_in": "r²SCAN", "starting_structure": "a calculated one from the Materials Project"}, "values": {"log_moment_slope_with_log_volume": 0.46, "hydrostatic_bulk_modulus_GPa": 86.8}, "measured": ["Measured: bulk modulus 120 GPa (adiabatic)."], "ground_state": {"method": "r²SCAN", "program": "dft", "energy_above_hull_meV_per_atom": 29, "magnetic_order": "antiferromagnetic"}, "notes_on_the_results": {"notes": ["With 2% less and more volume (steps of 0.02 in ln V), and the shape and atoms relaxed, in the same magnetic order, the pressure changes by +1.79 and −1.68 GPa, which is a bulk modulus of 86.8 GPa. Each 1% of volume changes a by 0.21% and c by 0.57%.", "The integral of the spin density's size, which is 0.08 μB per atom, changes by −1.08% when squeezed and by +0.76% when stretched, so d ln m/d ln V is 0.46.", "The remaining notes are on the crystal's structure and ground state.", "Another structure of this formula, one from the Materials Project in space group I4/mmm too but with its atoms arranged differently, lies 26 meV per atom below the crystal."]}, "run_times": {"this_property": ["r²SCAN relaxation in a fixed cell, 6 runs (30 atoms, 243 k-points, spin-polarised): from 53 s (3 steps) to 2.8 min (5 steps) on 16 vCPUs, summing to 8.9 min."]}}